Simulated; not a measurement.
{"formula": "CsPb2NpCl8", "space_group": "P-1", "property": "band gap", "method": {"name": "HSE06, without phonons or spin–orbit coupling", "program": "dft", "known_error": "We have no test on such magnets, and in our tests on four magnetic dioxides of actinides HSE06 missed the measured gap by 0.3 eV on average."}, "notes": ["The least direct gap is taken within one spin.", "HSE06's band edges were sought on its k-mesh, at points where the ground state's bands lie at or near their edges, and where its own levels pointed to a narrower gap. So a place that symmetry doesn't fix is usually taken from those bands, and is only rough.", "Spin–orbit coupling, which is left out, splits a partly filled f shell, and may change this gap markedly.", "Coordinates of k are in the reciprocal axes of the conventional cell.", "The remaining notes are on the crystal's structure and ground state.", "A partly filled 5f shell has several states in r²SCAN, and a calculation can end in one that is up to 0.1 eV per atom above the lowest, with another gap and another ranking of the magnetic orders.", "The ground state's moments on neptunium are the spins alone, without the orbital moments that spin–orbit coupling brings. The real moments on neptunium, and their order, may be quite different, or they may vanish.", "r²SCAN puts the filled 5f levels of neptunium too high and the empty ones too low, so the real gap may be much wider than r²SCAN's, as it was by 1.5 to 2 eV in our tests of three dioxides.", "r²SCAN+rVV10 can choose the wrong magnetic order, or give one to a crystal that really has none."], "caution": "The crystal's structure or ground state is in some doubt; see the notes after the results.", "structure": {"cell": {"a": 6.627, "b": 6.388, "c": 9.288, "alpha": 83.07, "beta": 81.25, "gamma": 89.92}, "sites": [["Cs", "1a", 0, 0, 0], ["Pb", "2i", 0.5129, 0.5268, 0.2408], ["Np", "1b", 0, 0, 0.5], ["Cl", "2i", 0.2485, 0.8418, 0.693], ["Cl", "2i", 0.2848, 0.9067, 0.2725], ["Cl", "2i", 0.2406, 0.3602, 0.4926], ["Cl", "2i", 0.2386, 0.4525, 0.0646]], "relaxed_in": "r²SCAN+rVV10", "starting_structure": "a calculated one from the Alexandria database"}, "values": {"band_gap_eV": 2.86, "gap_type": "indirect, but nearly direct", "valence_top_at": "near k = (0.23, −0.21, 0.29)", "conduction_bottom_at": "zone-boundary point k = (0.5, 0, 0)", "least_direct_gap_eV": 2.87, "least_direct_gap_at": "zone-boundary point k = (0.5, 0, 0)", "band_gap_with_spin_orbit_eV": null}, "ground_state": {"method": "r²SCAN+rVV10", "program": "dft", "energy_above_hull_meV_per_atom": 107, "band_gap_eV": 1.64, "band_gap_with_spin_orbit_eV": 0.94, "magnetic_order": "ferromagnetic", "kind_of_order_is_decided_in_this_method": false}, "notes_on_the_results": {"notes": ["Both edges belong to the majority spin.", "HSE06 with spin–orbit coupling isn't set up here for magnets. The change that the coupling makes in r²SCAN+rVV10 would leave a gap of 2.16 eV, but what it does to this partly filled shell there needn't hold in HSE06.", "The remaining notes are on the crystal's structure and ground state.", "The crystal's relaxation moved far from the starting structure.", "The magnetic order is undecided, since the lowest states are too close to rank with confidence."]}, "run_times": {"this_property": ["HSE06 single point with band energies, 2 runs (12 atoms, 24 k-points, bands at 5 k-points, spin-polarised): 7.6 to 15 min each on 16 vCPUs (Intel Xeon).", "PBEsol+U single point, with its SCF unconverged (12 atoms, 8 k-points, spin-polarised): 1.9 min on 4 vCPUs (Intel Xeon).", "PBEsol+U single point, 2 runs (12 atoms, 8 k-points, spin-polarised): 26 s to 4.7 min each on 4 vCPUs (Intel Xeon).", "PBEsol+U search for the lowest filling of the orbitals (12 atoms, 8 k-points, spin-polarised, light settings): 2.6 min on 4 vCPUs (Intel Xeon).", "Together these used 6.5 vCPU-hours."]}}